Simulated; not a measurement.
{"property": "how strain changes a hop's barrier", "host": "β-Si3N4", "formula": "Si3N4", "defect": "an interstitial Pt", "symbol": "Pt_i", "method": "Plane-wave PAW DFT, in a supercell of 168 sites with one k-point away from Γ, Gaussian smearing of 0.01 eV and no symmetry, at 0 K and without vibrations, dispersion or spin–orbit coupling. The starts are the lowest form and the highest saddle of the lowest path for long-range travel that a search with elastic bands had found in r²SCAN, without strain and with an older build. r²SCAN relaxed the atoms to 0.005 eV/Å without strain, and to 0.01 at each strain of the series. The saddle, to twice those forces, came from a minimum-mode search that tested its curvature and order once but not its ends, and was mostly followed by relaxations across that mode and our own Newton steps along it. HSE06 and PBEsol each moved the atoms again, without strain. Each method has its own lattice and elastic constants, and its cutoff's middle is 570 eV in r²SCAN, 510 eV in HSE06 and 510 eV in PBEsol. Each relaxed cell was searched for lower electronic states. A strained one starts from the unstrained structure and magnetic order, so another form may come lower under strain. Dipoles come from the stress less the perfect supercell's, averaged over the defect's own symmetry.", "known_error": "This kind missed its check against measurements. The main methods missed five measured migration volumes, all small, by 93% of their mean size on average. Only one was in a host with a gap, germanium, where r²SCAN has the right sign but over twice the size. No saddle's anisotropy was checked. A migration volume can depend on the supercell's size, mostly in oxides and Ge. In r²SCAN a larger supercell changed 13 of 77 migration volumes by over 10% and 0.5 Å³, with a median of 19% among those. Ten of them were among the 32 in oxides, and two among the five in Ge.", "definitions": "Strain and stress are positive in tension. The conventional cell's a lies along x and its b in the plane of x and y, and tensors are listed as xx, yy, zz, yz, xz and xy. The elastic dipole is minus the formation energy's slope in the strain, with the atoms' chemical potentials fixed. The relaxation volume is that energy's slope in the pressure, where 1 Å³ is 6.24 meV/GPa. It's the crystal's change of volume at a fixed number of sites. An atom's listed neighbours are only its nearest, and may leave out bonds that are over about a tenth longer. The barrier is the saddle's energy over the lowest form's, which needn't lie beside it, and leaves out the defect's formation. The migration dipole is the saddle's less the mean over the lowest form's orientations, and a positive migration volume means that pressure raises the barrier. Under biaxial strain the crystal is a film on the named plane with a free face, and under uniaxial stress a bar along the named direction with free sides, both by linear elasticity. Slopes are for the printed orientation under each equivalent plane or direction. The series takes at each sign the one that lowers the energy most, as if the defect could turn, and does so for the form and the saddle separately, so it gives the easiest copy of this hop, which needn't be enough for long-range travel. The barrier's slopes hold only while a strain splits the lowest form's orientations by less than kT.", "notes": ["This charge needn't be the stable one at a given Fermi level.", "Without strain, one such path runs only along one line, or any equivalent one, and the search found none as low that spreads further."], "host_crystal": {"space_group": "P6_3/m", "a_b_c_Å": {"r²SCAN": [7.605, 7.605, 2.906], "HSE06": [7.598, 7.598, 2.903], "PBEsol": [7.624, 7.624, 2.91]}, "volume_per_atom_Å3": {"r²SCAN": 10.4, "HSE06": 10.36, "PBEsol": 10.46}, "bulk_modulus_GPa": {"r²SCAN": 254, "HSE06": 257, "PBEsol": 241}, "elastic_constants_in_r²SCAN_GPa": {"C11": 436, "C12": 197, "C13": 113, "C33": 569, "C44": 109, "C66": 120}, "band_gap_eV": {"r²SCAN": 4.99, "HSE06": 5.78, "PBEsol": 4.18}, "gap_under_pressure_meV_per_GPa": {"r²SCAN": 14.4, "HSE06": 13.8, "PBEsol": 13.3}}, "lowest_form": {"charge": 0, "net_spin_μB": 0, "structure_in_r²SCAN": {"point_group_within_0.1_Å": "-6", "in_words": "One Pt lies between the sites, with 3 N at 2.38 Å and 3 Si at 2.67 to 2.68 Å.", "nearest_atoms_Å": ["Pt 0.00 0.00 0.00", "N -1.38 -1.94 0.00", "N 2.37 -0.21 0.00", "N -1.00 2.16 0.00", "Si 2.18 1.55 0.00", "Si 0.24 -2.66 0.00", "Si -2.43 1.12 0.00"]}, "Bader_charges_and_volumes_in_r²SCAN": "Pt -0.19 e and 21.1 Å³; the perfect host's N -2.41 e and 15.9 Å³; the perfect host's Si +3.22 e and 3.1 Å³", "elastic_dipole_eV": {"r²SCAN": [4.7, 4.7, 8.4, 0.0, 0.0, 0.0], "HSE06": [4.4, 4.4, 8.0, 0.0, 0.0, 0.0], "PBEsol": [2.9, 2.9, 8.7, 0.0, 0.0, 0.0]}, "relaxation_volume_Å3": {"r²SCAN": 3.7, "HSE06": 3.4, "PBEsol": 3.1}}, "saddle": {"charge": 0, "net_spin_μB": 0, "structure_in_r²SCAN": {"point_group_within_0.1_Å": "-1", "in_words": "One Pt lies between the sites, with 2 N at 2.35 Å, 4 N at 2.70 Å and 6 Si at 2.77 to 2.79 Å.", "nearest_atoms_Å": ["Pt 0.00 0.00 0.00", "N 0.95 -2.03 -0.69", "N -0.95 2.03 0.69", "N -1.48 -2.12 0.76", "N -2.59 0.19 -0.75", "N 2.59 -0.19 0.75", "N 1.48 2.12 -0.76", "Si -0.18 2.66 -0.77", "Si 0.18 -2.66 0.77", "Si -2.23 -1.52 -0.72", "Si -2.46 1.11 0.72", "Si 2.46 -1.11 -0.72", "Si 2.23 1.52 0.72"]}, "Bader_charges_and_volumes_in_r²SCAN": "Pt -0.20 e and 21.1 Å³", "elastic_dipole_eV": {"r²SCAN": [11.7, -0.8, 5.8, -3.2, -0.2, 1.8], "HSE06": [10.8, -0.3, 5.6, -2.6, -0.2, 1.7], "PBEsol": [10.3, -3.9, 5.9, -3.4, -0.2, 1.9]}, "relaxation_volume_Å3": {"r²SCAN": 3.5, "HSE06": 3.3, "PBEsol": 2.7}}, "hop": {"largest_moves_between_its_ends": "Pt by (0.0, 0.0, 1.4) Å", "barrier_eV": {"r²SCAN": 0.51, "HSE06": 0.52, "PBEsol": 0.48}, "migration_dipole_eV": {"r²SCAN": [7.0, -5.6, -2.6, -3.2, -0.2, 1.8], "HSE06": [6.4, -4.7, -2.4, -2.6, -0.2, 1.7], "PBEsol": [7.3, -6.8, -2.7, -3.4, -0.2, 1.9]}, "migration_volume_Å3": {"r²SCAN": -0.2, "HSE06": -0.1, "PBEsol": -0.4}, "slopes_of_the_barrier": {"meV_per_%_of_biaxial_strain": {"(0 0 1)": {"r²SCAN": -25, "HSE06": -27, "PBEsol": -17}}, "meV_per_%_of_strain_under_uniaxial_stress": {"[1 0 0]": {"r²SCAN": -96, "HSE06": -87, "PBEsol": -106}, "[1 1 0]": {"r²SCAN": 15, "HSE06": 11, "PBEsol": 23}, "[0 1 0]": {"r²SCAN": 60, "HSE06": 52, "PBEsol": 69}}}, "classical_rates_with_an_assumed_prefactor_of_1e13_per_s": {"at_400_°C": {"log10_of_hops_per_s": {"r²SCAN": 9.2, "HSE06": 9.1, "PBEsol": 9.4}, "factor_at_1_GPa_of_pressure": {"r²SCAN": 1.0, "HSE06": 1.0, "PBEsol": 1.0}, "range_of_the_methods_in_decades": 0.3}, "at_1000_°C": {"log10_of_hops_per_s": {"r²SCAN": 11.0, "HSE06": 11.0, "PBEsol": 11.1}, "factor_at_1_GPa_of_pressure": {"r²SCAN": 1.0, "HSE06": 1.0, "PBEsol": 1.0}, "range_of_the_methods_in_decades": 0.2}}}, "agreement_of_the_methods": "Each of the defect's volumes and slopes has 3 methods. Of the 6 that aren't close to zero, they agree on every sign, and their range is a median 24% of the largest size. With r²SCAN in a supercell of 336 sites with its own shape and k-point, the migration volume is -0.4 Å³ against -0.2, which differs by 2% of the host's volume per atom. Its dipole's components change by up to 0.6 eV and its principal values by 0.7, of at most 7.7. The barrier there is 0.48 eV against 0.51, a change of 5%.", "series_in_r²SCAN": {"hydrostatic_pressure": {"volume_change_%": [-1.5, 0.0, 1.5], "pressure_GPa": [3.93, 0.0, -3.69], "lowest_form": {"change_in_formation_energy_meV": [90, 0, -86], "mean_distance_from_Pt_to_its_3_nearest_N_Å": [2.371, 2.379, 2.387]}, "saddle": {"change_in_formation_energy_meV": [85, 0, -82], "mean_distance_from_Pt_to_its_2_nearest_N_Å": [2.33, 2.349, 2.369]}, "barrier_eV": [0.504, 0.509, 0.513]}, "biaxial_strain_on_(0 0 1)": {"strain_%": [-2.0, -1.0, 0.0, 1.0, 2.0], "stress_GPa": [-12.22, -6.0, 0.0, 5.76, 11.26], "volume_change_per_unit_strain": 1.6, "lowest_form": {"change_in_formation_energy_meV": [150, 68, 0, -55, -99], "mean_distance_from_Pt_to_its_3_nearest_N_Å": [2.342, 2.36, 2.379, 2.398, 2.418]}, "saddle": {"change_in_formation_energy_meV": [192, 91, 0, -81, -152], "mean_distance_from_Pt_to_its_2_nearest_N_Å": [2.291, 2.32, 2.349, 2.38, 2.413]}, "barrier_eV": [0.551, 0.532, 0.509, 0.483, 0.455]}, "uniaxial_stress_along_[1 0 0]_unless_another_is_named": {"strain_%": [-1.0, 0.0, 1.0], "stress_GPa": [-3.38, 0.0, 3.43], "volume_change_per_unit_strain": 0.46, "lowest_form": {"change_in_formation_energy_meV": [17, 0, -21], "mean_distance_from_Pt_to_its_3_nearest_N_Å": [2.373, 2.379, 2.383]}, "saddle": {"direction": ["[0 1 0]", null, "[1 0 0]"], "change_in_formation_energy_meV": [-49, 0, -116], "mean_distance_from_Pt_to_its_2_nearest_N_Å": [2.303, 2.349, 2.315]}, "barrier_eV": [0.443, 0.509, 0.414]}}, "run_times": ["r²SCAN relaxation and search for lower states of the perfect supercell, in the DFT code (168 atoms): 95 s on 8 vCPUs (AMD EPYC).", "r²SCAN relaxation and search for lower states, in the DFT code (169 atoms): 202 s on 8 vCPUs (Intel Xeon).", "r²SCAN relaxations and searches for lower states under strain of the perfect supercell, in the DFT code, 4 runs (168 atoms): 158 to 314 s each on 8 vCPUs (AMD EPYC).", "r²SCAN relaxations and searches for lower states under strain, in the DFT code (169 atoms): 993 s on 8 vCPUs (AMD EPYC).", "r²SCAN saddle search and search for lower states, in the DFT code (169 atoms): 848 s on 8 vCPUs (Intel Xeon).", "r²SCAN saddle searches and searches for lower states under strain, in the DFT code (169 atoms): 1,086 s on 8 vCPUs (AMD EPYC).", "HSE06 relaxation and search for lower states of the perfect supercell, in the DFT code (168 atoms): 25 s on one H200.", "HSE06 relaxation and search for lower states, in the DFT code (169 atoms): 22 s on one H200.", "HSE06 saddle search and search for lower states, in the DFT code (169 atoms): 27 s on one H200.", "PBEsol relaxation and search for lower states of the perfect supercell, in the DFT code (168 atoms): 61 s on 8 vCPUs (AMD EPYC).", "PBEsol relaxation and search for lower states, in the DFT code (169 atoms): 59 s on 8 vCPUs (AMD EPYC).", "PBEsol saddle search and search for lower states, in the DFT code (169 atoms): 72 s on 8 vCPUs (AMD EPYC).", "r²SCAN relaxation and search for lower states of the perfect supercell, in the DFT code (336 atoms): 179 s on 16 vCPUs (AMD EPYC).", "r²SCAN relaxation and search for lower states, in the DFT code (337 atoms): 590 s on 16 vCPUs (Intel Xeon).", "r²SCAN saddle search and search for lower states, in the DFT code (337 atoms): 512 s on 16 vCPUs (Intel Xeon)."]}